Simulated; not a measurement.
{"property": "formation energy and charge levels of a defect in a 2D semiconductor or insulator", "host": "monolayer WSSe (Janus 2H)", "formula": "WSSe", "defect": "an adatom of N on the Se face", "symbol": "N_ad", "series": ["Adatoms on the Se face, in monolayer WSSe, with what is put in changing", "Monolayers with N as an adatom, with the host changing"], "method": "Plane-wave PAW DFT in our DFT code, on a free-standing monolayer that repeats only in its plane, with no symmetry and no vibrations. r²SCAN+rVV10 made 93 rough relaxations in a cell of 48 sites at one k-point, from different sites, remade bonds, random moves and net spins, and from the lowest neutral shapes among 120 relaxations in a learned potential. The search had no starts from the learned potential PET-MAD. In 3,051 other cases its starts gave a neutral form over 0.1 eV (4% of a typical gap) below the other first starts' in 1.0%, and such a form of another defect in 2.4%. That test covered only neutral states. r²SCAN+rVV10 relaxed the lowest few at each charge in the main cell of 108 sites at Γ, and HSE06, which has no dispersion here, relaxed the lowest few of those, and each charge's shape at the next. r²SCAN+rVV10 also tried HSE06's lowest. rev-vdW-DF2 relaxed only r²SCAN+rVV10's lowest, or failing that HSE06's. Each of these three functionals has its own lattice, which is held. Forces were brought under 0.025 eV/Å. The charges from −2 to +2 were tried. The screened hybrid is a single point on HSE06's structure. It is r²SCAN with a share of exact exchange that follows the sheet's calculated screening, from 7% at short range to 100% at long range. Spin–orbit coupling is only in the values that name it, which are single points with any moment along the normal. Each listed charge's lowest state in the main cell was tested by our DFT code's search for lower electronic states. A charged cell is corrected to a lone defect by our own form of the dielectric-slab correction (after Komsa and others, Phys. Rev. X 4, 031044), with r²SCAN+rVV10's static polarisabilities and the far atoms' potentials.", "lab_check_and_known_error": "This kind missed its lab check for levels, sites and ionisation energies, and passed it for the type of doping. The levels were measured by tunnelling in Mo and W dichalcogenides on substrates, while these sheets are free, and are themselves uncertain by 0.1 to 0.35 eV. With spin–orbit shifts added, HSE06's one-electron levels missed 21 measured depths by 0.30 eV on average (14% of the gap, against a mark of 10%), mostly by being shallower, and ordered 87% of clearly different pairs rightly. Its charge transition levels missed 12 by 0.29 eV (15%), the screened hybrid's by 0.27 (14%), and both ordered only 55% rightly. HSE06 had the measured type of doping in 24 of 26 cases, and the site, shape or spin in 10 of 14, some of them measured on thicker crystals, and two hosts' ionisation energies missed by 3% on average. Before doubtful measurements were set aside those were 25 of 29, 10 of 15 and, for three hosts, 6%. No formation energy was checked against a measurement. In r²SCAN+rVV10, and mostly in Mo and W dichalcogenides, a cell about twice as large moved formation energies and levels by 0.02 eV on average (under 1% of the mean energy or gap), though a shallow carrier's can move by 0.2. In that functional VASP repeated 49 formation energies to 0.02 eV on average (0.7% of their mean size), and 99 levels to under 0.01 eV (0.3% of the gap). In 59 cases from across this kind, a search with three times the starts found an HSE06 state that was over 0.1 eV lower (4% of a typical gap) at 10 of 195 charges, by up to 0.85 eV, though at none in a Mo or W dichalcogenide.", "definitions": "A defect counts as named while its guests stay near their sites and no other atom leaves its own by most of a bond. Other defects of the same atoms, such as swaps, weren't searched in full. Charge transition levels are thermodynamic, between the lowest shapes and spins found at each charge, and include the weakly screened energy of charging a sheet in vacuum. Of the band gaps, only the screened hybrid's and G₀W₀'s have that energy too, so a level just beyond another method's edge (a negative depth) can be inside a free sheet's gap. The screened hybrid's depths can be a few tenths of an eV too large, as its gap is mostly wider than G₀W₀'s and lacks spin–orbit coupling. A substrate or a dielectric would narrow the gap, and make donors and acceptors shallower. A carrier spreads over the cell if its mean weight on the outer half of the atoms is over 60% of that on all. A charge that is only such a carrier isn't counted, and a method that doesn't hold a charge has no value for its levels. A defect that is positive at mid-gap acts as a donor, and one that is negative as an acceptor, while a neutral one may still be a deep trap. There two charges are given where a level lies within 0.1 eV, and a neutral defect's spread carrier counts as given up. The screening length is 2π times the in-plane polarisability. One-electron levels are Kohn–Sham eigenvalues above that method's valence band, aligned by the far atoms with no charge correction. They're among the ten bands on either side of the last filled one, less those that spread over the cell. Without spin or spin–orbit coupling each holds two electrons. HSE06's solid reservoirs have r²SCAN+rVV10's cells, which are scaled to its own minimum unless they hold layers, chains or molecules. In a limit that is rich in one of the host's elements, the monolayer sets the other's, and no further compound is considered. A method in which the monolayer is unstable against its elements has no such limits. Heights count from the bent sheet, and nearest atoms are in Å from the defect's middle, with z along the normal. Moments are Hirshfeld's. A small v is a vacancy.", "notes": ["In HSE06 and r²SCAN+rVV10 neutral N_ad is metastable, since the same atoms are lower as another defect, which is described at the end. No barrier between them was calculated, and no other neutral value is of that form.", "N_ad(+1) is counted, in r²SCAN+rVV10 and the runs that start from it, with a net spin of 0 μB and another shape. There: One N lies 0.29 Å beyond the sheet's outer plane of atoms, with 1 Se at 1.76 Å and 1 W at 2.11 Å. Of the host's atoms, these have drawn apart: Se–W from 2.52 to 3.26 Å.", "N_ad(+1) has another spin within 0.05 eV in HSE06, so its spin is undecided.", "At the charge +2, HSE06 didn't hold a further hole at the defect.", "In r²SCAN+rVV10 the level to the charge -2 lies well inside the conduction band, and isn't listed."], "host_values": {"vacuum": "Energies count from the mean of the two faces' vacuum levels. In HSE06 that of the S face, at positive z, lies 0.74 eV above the Se face's.", "lattice_constants_Å": {"HSE06": [3.222], "r²SCAN+rVV10": [3.234], "rev-vdW-DF2": [3.238]}, "bonds_in_HSE06_Å": {"W–S": [2.41], "W–Se": [2.52]}, "band_gap_eV": {"HSE06": 2.24, "screened hybrid": 2.76, "r²SCAN+rVV10": 1.85, "rev-vdW-DF2": 1.74, "r²SCAN+rVV10 with spin–orbit coupling": 1.58, "G₀W₀ from r²SCAN, on HSE06's structure": 2.54}, "valence_band_from_the_vacuum_eV": {"HSE06": -5.82, "screened hybrid": -6.12, "r²SCAN+rVV10": -5.67, "rev-vdW-DF2": -5.64, "r²SCAN+rVV10 with spin–orbit coupling": -5.43}, "static_screening_length_in_r²SCAN+rVV10_Å": 41.2, "formation_energy_eV_per_formula_unit": {"HSE06": -2.31, "r²SCAN+rVV10": -2.05, "rev-vdW-DF2": -1.95}}, "formation_energy_when_neutral_eV": {"caution": "Some of these results are doubtful; see the notes after them.", "from N₂ gas": {"HSE06": 4.94, "r²SCAN+rVV10": 4.6, "rev-vdW-DF2": 4.6}, "notes_on_the_results": {"caution": ["At the charge 0 the same atoms were 2.9 eV lower as another defect, in HSE06, which isn't counted."]}}, "energy_released_as_the_free_neutral_atom_joins_the_sheet_eV": {"HSE06": -0.03, "r²SCAN+rVV10": 0.2, "rev-vdW-DF2": 0.56}, "charge_with_the_Fermi_level_at_mid_gap": {"HSE06": "0", "screened hybrid": "0", "r²SCAN+rVV10": "0", "rev-vdW-DF2": "0"}, "charges_stable_within_the_gap": {"HSE06": [0, -1], "screened hybrid": [1, 0, -1]}, "charge_transition_levels": [{"transition": "(+1/0)", "caution": "Some of these results are doubtful; see the notes after them.", "from_the_vacuum_eV": {"HSE06": -5.92, "screened hybrid": -5.92, "r²SCAN+rVV10": -5.84, "rev-vdW-DF2": -5.51, "r²SCAN+rVV10 with spin–orbit coupling": -5.8}, "above_the_valence_band_eV": {"HSE06": -0.1, "screened hybrid": 0.2, "r²SCAN+rVV10": -0.17, "rev-vdW-DF2": 0.13, "r²SCAN+rVV10 with spin–orbit coupling": -0.37}, "below_the_conduction_band_eV": {"HSE06": 2.34, "screened hybrid": 2.57, "r²SCAN+rVV10": 2.02, "rev-vdW-DF2": 1.61, "r²SCAN+rVV10 with spin–orbit coupling": 1.95}, "notes_on_the_results": {"caution": ["At the charge +1, r²SCAN+rVV10 has another shape or spin than HSE06, and rev-vdW-DF2 starts from that. At the charge +1 the same atoms were 0.5 eV lower as another defect, in r²SCAN+rVV10's rough search, which isn't counted. At the charge 0 the same atoms were 2.9 eV lower as another defect, in HSE06, which isn't counted."]}}, {"transition": "(0/-1)", "caution": "Some of these results are doubtful; see the notes after them.", "from_the_vacuum_eV": {"HSE06": -4.19, "screened hybrid": -4.27, "r²SCAN+rVV10": -4.34, "rev-vdW-DF2": -4.58, "r²SCAN+rVV10 with spin–orbit coupling": -4.33}, "above_the_valence_band_eV": {"HSE06": 1.63, "screened hybrid": 1.85, "r²SCAN+rVV10": 1.33, "rev-vdW-DF2": 1.06, "r²SCAN+rVV10 with spin–orbit coupling": 1.09}, "below_the_conduction_band_eV": {"HSE06": 0.61, "screened hybrid": 0.92, "r²SCAN+rVV10": 0.52, "rev-vdW-DF2": 0.68, "r²SCAN+rVV10 with spin–orbit coupling": 0.49}, "notes_on_the_results": {"caution": ["At the charge 0 the same atoms were 2.9 eV lower as another defect, in HSE06, which isn't counted."]}}], "agreement_of_the_methods": "HSE06, r²SCAN+rVV10 and rev-vdW-DF2 agree on the sign of the formation energy from the elements, and span 0.34 eV, or 7% of the largest. HSE06, screened hybrid, r²SCAN+rVV10 and rev-vdW-DF2 agree on its charge at mid-gap. From the vacuum, the 4 functionals' (+1/0) levels span 0.41 eV, or 18% of HSE06's gap. From the vacuum, the 4 functionals' (0/-1) levels span 0.39 eV, or 17% of HSE06's gap.", "states": [{"charge": 1, "method": "HSE06", "net_spin_μB": 2, "structure": "One N lies 1.66 Å beyond the sheet's outer plane of atoms, in line with a site of Se along the normal, with 1 Se at 1.77 Å.", "largest_moments_μB": ["N 1.44", "Se 0.11", "W 0.10", "W 0.10", "W 0.10"], "Bader_charges_e": ["N -0.43"], "one_electron_levels_in_the_gap_eV": {"HSE06": ["2.16: up, empty, 47% on W, 29% on Se, 14% on S, 11% on N", "0.62 (×2): down, empty, 56% on N, 25% on W, 13% on Se, 6% on S"], "r²SCAN+rVV10 with spin–orbit coupling": ["0.37 (×2): empty", "1.47 (×2): empty"]}, "charge_correction_eV": 0.74, "nearest_atoms": ["N 0.00 0.00 -3.27", "Se 0.00 0.00 -1.51", "Se 3.25 0.00 -1.63", "Se 1.62 2.82 -1.63", "Se 1.62 -2.82 -1.63", "Se -1.63 2.82 -1.63", "Se -1.63 -2.82 -1.63", "Se -3.26 0.00 -1.63", "W 1.66 0.96 0.07", "W -0.01 -1.93 0.07", "W -1.67 0.96 0.07"], "next_states_found": [{"higher_by_eV": {"HSE06": 0.01}, "net_spin_μB": 0, "structure": "One N lies 0.29 Å beyond the sheet's outer plane of atoms, with 1 Se at 1.75 Å and 1 W at 2.10 Å. Of the host's atoms, these have drawn apart: Se–W from 2.52 to 3.24 Å."}, {"higher_by_eV": {"HSE06": 0.12}, "net_spin_μB": 0, "structure": "One N lies 0.43 Å beyond the sheet's outer plane of atoms, with 2 Se at 1.87 Å and 1 W at 2.11 Å."}]}, {"charge": 0, "method": "HSE06", "net_spin_μB": 1, "structure": "One N lies 1.64 Å beyond the sheet's outer plane of atoms, in line with a site of Se along the normal, with 1 Se at 1.73 Å.", "largest_moments_μB": ["N 0.80", "W 0.12", "Se 0.06"], "Bader_charges_e": ["N -0.72"], "one_electron_levels_in_the_gap_eV": {"HSE06": ["0.11: down, filled, 50% on W, 25% on N, 14% on Se, 11% on S", "1.76: down, empty, 44% on N, 32% on W, 16% on Se, 7% on S"], "r²SCAN+rVV10 with spin–orbit coupling": ["0.07: filled", "0.95: empty"]}, "nearest_atoms": ["N 0.00 0.00 -3.24", "Se 0.10 -0.05 -1.52", "Se -3.15 -0.05 -1.61", "Se -1.53 2.76 -1.61", "Se -1.53 -2.84 -1.61", "Se 1.69 2.75 -1.61", "Se 3.30 -0.04 -1.60", "Se 1.69 -2.84 -1.61", "W -1.57 0.90 0.09", "W 0.07 -1.95 0.11", "W 1.73 0.92 0.11"], "next_states_found": [{"higher_by_eV": {"HSE06": 0.25}, "net_spin_μB": 1, "structure": "One N lies 0.35 Å beyond the sheet's outer plane of atoms, with 1 Se at 1.75 Å and 1 W at 2.13 Å. Of the host's atoms, these have drawn apart: Se–W from 2.52 to 3.21 Å."}]}, {"charge": -1, "method": "HSE06", "net_spin_μB": 0, "structure": "One N lies 1.63 Å beyond the sheet's outer plane of atoms, in line with a site of Se along the normal, with 1 Se at 1.65 Å.", "Bader_charges_e": ["N -1.02"], "one_electron_levels_in_the_gap_eV": {"HSE06": ["0.71 (×2): filled, 48% on N, 30% on W, 14% on Se, 7% on S"], "r²SCAN+rVV10 with spin–orbit coupling": ["0.56 (×4): filled"]}, "charge_correction_eV": 0.89, "nearest_atoms": ["N 0.00 0.00 -3.22", "Se 0.00 0.00 -1.57", "Se 3.20 0.01 -1.60", "Se 1.60 2.77 -1.60", "Se 1.59 -2.78 -1.60", "Se -1.61 2.77 -1.60", "Se -3.21 0.01 -1.60", "Se -1.60 -2.78 -1.60", "W 1.64 0.95 0.13", "W 0.00 -1.90 0.13", "W -1.64 0.95 0.13"]}], "lowest_neutral_shapes_of_the_search": [{"method": "r²SCAN+rVV10, roughly, in the small cell", "above_the_lowest_eV": 0.0, "net_spin_μB": 1, "structure": "One N lies 1.65 Å beyond the sheet's outer plane of atoms, in line with a site of Se along the normal, with 1 Se at 1.73 Å."}, {"method": "r²SCAN+rVV10, roughly, in the small cell", "above_the_lowest_eV": 0.23, "net_spin_μB": 1, "structure": "One N lies 0.35 Å beyond the sheet's outer plane of atoms, with 1 Se at 1.76 Å and 1 W at 2.14 Å. Of the host's atoms, these have drawn apart: Se–W from 2.52 to 3.22 Å."}, {"method": "r²SCAN+rVV10, roughly, in the small cell", "above_the_lowest_eV": 1.84, "net_spin_μB": 1, "structure": "One N lies 2.57 Å beyond the sheet's outer plane of atoms, with 3 Se at 3.07, 3.19 and 3.26 Å. No covalent bond's length joins the N to the sheet."}], "the_same_neutral_atoms_as_another_defect": {"lower_by_eV": {"HSE06": 2.92, "r²SCAN+rVV10": 2.96}, "method": "HSE06", "net_spin_μB": 1, "structure": "One Se lies 1.24 Å outwards from a site of Se, with 1 N at 1.84 Å. From it, that site's other neighbours are 3 W at 3.44 and 3.47 (×2) Å. One N lies 0.60 Å inwards from a site of Se, with 1 Se at 1.84 Å and 3 W at 2.10 (×2) and 2.13 Å."}, "run_times": ["r²SCAN+rVV10 single point in our DFT code (48 atoms): 16 s on 4 vCPUs (AMD EPYC).", "r²SCAN+rVV10 rough relaxations of the search, up to eight in turn, in our DFT code, 16 runs (49 atoms): 37 to 5,252 s each on 4 vCPUs (AMD EPYC 9755).", "relaxations with a learned potential, and not DFT (49 atoms): 6 s on one shared H100.", "r²SCAN+rVV10 single point in our DFT code, 5 runs (108 to 109 atoms): 44 to 292 s each on 16 vCPUs (AMD EPYC, AMD EPYC 9755).", "r²SCAN+rVV10 relaxation in our DFT code, 14 runs (109 atoms): 109 to 1,005 s each on 16 vCPUs (AMD EPYC 9755, Intel Xeon 6975P-C, Intel Xeon Platinum 8259CL).", "HSE06 single point in our DFT code (108 atoms): 11 s on one H200.", "HSE06 relaxation in our DFT code, 8 runs (109 atoms): 15 to 28 s each on one H100.", "r²SCAN+rVV10 search for a lower electronic state in our DFT code, 5 runs (109 atoms): 599 to 1,022 s each on 16 vCPUs (AMD EPYC 9755).", "HSE06 search for a lower electronic state in our DFT code, 5 runs (109 atoms): 69 to 106 s each on one H100.", "screened hybrid single point in our DFT code (108 atoms): 29 s on one H200.", "screened hybrid single point with a search for a lower electronic state in our DFT code, 3 runs (109 atoms): 78 to 198 s each on one H100.", "rev-vdW-DF2 single point in our DFT code (108 atoms): 94 s on 16 vCPUs (Intel Xeon).", "rev-vdW-DF2 relaxation with a search for a lower electronic state in our DFT code, 3 runs (109 atoms): 161 to 579 s each on 16 vCPUs (AMD EPYC 9755).", "r²SCAN+rVV10 spin–orbit single point in our DFT code (108 atoms): 13 s on one H200.", "r²SCAN+rVV10 spin–orbit single point with a search for a lower electronic state in our DFT code, 3 runs (109 atoms): 22 to 59 s each on one H100."]}